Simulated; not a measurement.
{"formula": "Ga2O3", "crystal": "β-Ga2O3", "space_group": "C2/m", "property": "how much a point defect lowers the lattice thermal conductivity", "of": {"defect": "N between the atoms", "charge": 0, "unpaired_electrons": 1, "masses_amu": {"N": 14.0}, "1e20_per_cm3_as_percent_of_the_atoms": 0.11}, "series": ["Defects between the atoms in β-Ga2O3, at a charge of 0, as scatterers of heat", "N between the atoms in β-Ga2O3, at each charge, as a scatterer of heat", "N between the atoms in different crystals, at a charge of 0, as a scatterer of heat"], "method": {"programs": "VASP 6.6.1 for the forces, phono3py 4.13 for three-phonon scattering and the Boltzmann equation, FourPhonon 1.3 for four-phonon scattering, and our own scripts for the sum over the three lowest branches, isotope scattering (by Tamura's formula), relaxations, force constants and T-matrix", "steps": ["The defect's spin and starting structure were taken from a separate search of ours in VASP, among several structures. By that search's energies in r²SCAN, set against HSE06's band edges, this is its stable charge for Fermi levels from 2.14 to 2.62 eV above the valence-band top, in a gap of 4.2 eV.", "It was relaxed in r²SCAN in supercells of 90 and 160 sites, and from r²SCAN's structure in HSE06 and in PBEsol in 90, each at that method's own lattice constants, with its spin held. Its distances and stretching constants are given for the large supercell in r²SCAN, and for the small one in the other two. ", "In each of those, force constants were calculated for the guest and its first neighbours, and for any far-moved or spin-bearing atoms and their neighbours, by moves of ±0.02 Å, with symmetry used for equivalent atoms. In r²SCAN's small supercell that was done for the nearest 18 atoms, out to about the second neighbours, and every method takes the outer ones' part from there. HSE06 and PBEsol take the change from the small supercell to the large one from r²SCAN. Further out, to about 9 Å, the change in the force constants comes from the defect's strain and the pure crystal's third-order constants.", "Each phonon's rate of scattering is the T-matrix's, which holds to all orders for one defect in an endless crystal (after Mingo and others, 2010). It's averaged over the defect's orientations, multiplied by the concentration, and added to the phonon's other rates. A rate that is given for a frequency is a weighted mean over the phonons within about 12% of it, each scaled to it as the fourth power (or within about 20% and as the square, for the pure crystal's). So near a sharp resonance it can be far from the rate at that very frequency. Mass and bonds interfere, so their separate parts don't add up to the whole. A resonance here is a frequency at which one scattering channel's phase shift rises through an odd multiple of π/2, where that channel scatters as strongly as it can. It may be sharp or very broad, and is counted only if the shift goes on by at least 0.1π before it falls back. The shifts are found with the crystal's spectrum smoothed over about 0.2% of its highest frequency, so a resonance that needs a sharper feature of that spectrum, such as a flat band's edge, isn't counted. In 200 tests on coarser grids of frequencies and wavevectors, 96% gave the same result within 3%. In the others the lowest resonance moved by up to 60%, or was found on only one grid.", "The pure crystal was relaxed in each method, at 0 K and with no thermal expansion. HSE06's was relaxed in r²SCAN with the hybrid's change in the forces and stress added, as found in a supercell of 90 atoms.", "Its harmonic force constants come from moving each atom by ±0.02 Å, in r²SCAN in a supercell of 160 atoms. HSE06's and PBEsol's are those, plus the method's own difference from r²SCAN in 90 atoms. Each supercell has one k-point, away from Γ, and a cutoff of 420 eV. The dipoles' long-range part has VASP's Born charges in PBEsol, and the electronic permittivity in r²SCAN from our DFT code. It's multiplied by 1.05 in HSE06 and 0.91 in PBEsol, as fitted to their distant force constants.", "Its third- and fourth-order constants were fitted to the forces in small, randomly shaken supercells, in r²SCAN and in PBEsol. HSE06 has no fit of its own. It takes r²SCAN's, with the third order multiplied by 0.99, the ratio of the two methods' cubic forces in one shaken supercell.", "The conductivity is the lattice's alone, with three-phonon, four-phonon and natural isotope scattering, and is a mean over directions unless one is named. Relaxation times were summed over a mesh of 2,990 wavevectors, except in the three lowest branches, which our own script summed over 6,000 distinct ones that crowd towards Γ. There the three- and four-phonon rates are interpolated, with the three-phonon ones near Γ calculated on meshes two and four times as fine. For longer waves than were calculated, both are taken to fall as the square of the frequency. What the full solution of the Boltzmann equation adds to the relaxation times' result was taken from a mesh of 126 wavevectors, and the tunnelling between branches was added."], "known_error": "This method missed our pass mark against measurements at 300 K. For 11 impurities that give few free carriers, r²SCAN's added thermal resistivity is typically off by a factor of 1.6, either way, where the mark was 1.5. The worst three are off by 2.5 to 3, and the conductivity itself typically by 22%. Of 21 pairs of their samples that differ clearly, 15 are in the right order. A twelfth impurity gave no result. No oxide or interstitial is in that check. The change in the force constants is cut off beyond the nearest atoms, in every method alike. Against r²SCAN's own forces for a frozen sound wave, on ten dopants, that put the bonds' part of the scattering off by about 10% in the middle of the acoustic band, and by a typical factor of 1.5 (2.7 at worst) at the lowest frequencies tested, either way. Against published calculations of 12 defects, r²SCAN's added resistivity is within 40% for nine. For three shallow dopants it's about two to four times smaller than theirs, which we haven't explained."}, "results": {"r²SCAN": {"mean_conductivity_at_300_K_W_per_m_K": {"pure": 19.0, "1e17 per cm³": 19.0, "1e18 per cm³": 19.0, "1e19 per cm³": 18.8, "1e20 per cm³": 16.9, "1e21 per cm³": 11.0}, "defects_per_cm3_that_lower_it_by": {"a tenth": 8.8e+19, "half": "over 1e21"}, "with_1e20_defects_per_cm3": {"fall_at_300_K_percent": 11, "added_thermal_resistivity_at_300_K_m_K_per_kW": 6.5, "conductivity_at_300_K_with_part_of_the_scattering_W_per_m_K": {"the change of the bonds alone, as if the guest had no mass": 16.9}, "other_conductivities_W_per_m_K": {"along a, at 300 K": {"pure": 14.1, "with_defects": 12.9}, "along b, at 300 K": {"pure": 24.5, "with_defects": 21.1}, "across a and b, at 300 K": {"pure": 18.6, "with_defects": 16.8}, "at 200 K": {"pure": 32.5, "with_defects": 26.9}, "at 400 K": {"pure": 13.6, "with_defects": 12.5}, "at 600 K": {"pure": 8.71, "with_defects": 8.27}, "with boundaries that limit free paths to 20 nm, at 300 K": {"pure": 6.17, "with_defects": 5.55}, "with boundaries that limit free paths to 100 nm, at 300 K": {"pure": 10.2, "with_defects": 8.88}, "with boundaries that limit free paths to 1000 nm, at 300 K": {"pure": 15.0, "with_defects": 13.1}}, "below_which_half_of_the_heat_is_carried_by_relaxation_times_at_300_K": {"frequency_THz": {"pure": 2.3}, "free_path_nm": {"pure": 79}}, "mean_scattering_rates_of_phonons_at_300_K_per_ns": {"1 THz": {"by_the_defects": 0.22, "by_their_bonds_alone": 0.21, "in_the_pure_crystal": 16}, "1.5 THz": {"by_the_defects": 1.2, "by_their_bonds_alone": 1.1, "in_the_pure_crystal": 36}, "2 THz": {"by_the_defects": 4.7, "by_their_bonds_alone": 4.5, "in_the_pure_crystal": 63}, "3 THz": {"by_the_defects": 40, "by_their_bonds_alone": 38, "in_the_pure_crystal": 130}, "4 THz": {"by_the_defects": 62, "by_their_bonds_alone": 58, "in_the_pure_crystal": 210}, "6 THz": {"by_the_defects": 67, "by_their_bonds_alone": 68, "in_the_pure_crystal": 320}}}, "lowest_resonance": {"frequency_THz": 3.9}, "the_guest's_neighbours": [{"to": "1 O", "distance_Å": 1.34, "stretching_constant_eV_per_Å2": 39.7}, {"to": "1 Ga", "distance_Å": 1.89, "stretching_constant_eV_per_Å2": 14.6}, {"to": "1 Ga", "distance_Å": 1.94, "stretching_constant_eV_per_Å2": 11.4}], "principal_stiffnesses_against_moving_that_atom_alone_eV_per_Å2": {"N": [4.8, 30.0, 46.5]}}, "HSE06": {"mean_conductivity_at_300_K_W_per_m_K": {"pure": 16.4, "1e17 per cm³": 16.4, "1e18 per cm³": 16.4, "1e19 per cm³": 16.2, "1e20 per cm³": 14.8, "1e21 per cm³": 9.88}, "defects_per_cm3_that_lower_it_by": {"a tenth": 1e+20, "half": "over 1e21"}, "with_1e20_defects_per_cm3": {"fall_at_300_K_percent": 10, "added_thermal_resistivity_at_300_K_m_K_per_kW": 6.7, "conductivity_at_300_K_with_part_of_the_scattering_W_per_m_K": {"the change of the bonds alone, as if the guest had no mass": 14.8}, "other_conductivities_W_per_m_K": {"along a, at 300 K": {"pure": 12.1, "with_defects": 11.2}, "along b, at 300 K": {"pure": 20.9, "with_defects": 18.3}, "across a and b, at 300 K": {"pure": 16.3, "with_defects": 14.9}, "at 200 K": {"pure": 27.7, "with_defects": 23.3}, "at 400 K": {"pure": 11.8, "with_defects": 10.9}, "at 600 K": {"pure": 7.61, "with_defects": 7.28}, "with boundaries that limit free paths to 20 nm, at 300 K": {"pure": 5.65, "with_defects": 5.13}, "with boundaries that limit free paths to 100 nm, at 300 K": {"pure": 9.04, "with_defects": 8.0}, "with boundaries that limit free paths to 1000 nm, at 300 K": {"pure": 13.1, "with_defects": 11.5}}, "below_which_half_of_the_heat_is_carried_by_relaxation_times_at_300_K": {"frequency_THz": {"pure": 2.2}, "free_path_nm": {"pure": 74}}, "mean_scattering_rates_of_phonons_at_300_K_per_ns": {"1 THz": {"by_the_defects": 0.24, "by_their_bonds_alone": 0.23, "in_the_pure_crystal": 21}, "1.5 THz": {"by_the_defects": 1.4, "by_their_bonds_alone": 1.3, "in_the_pure_crystal": 47}, "2 THz": {"by_the_defects": 5.6, "by_their_bonds_alone": 5.3, "in_the_pure_crystal": 82}, "3 THz": {"by_the_defects": 41, "by_their_bonds_alone": 39, "in_the_pure_crystal": 160}, "4 THz": {"by_the_defects": 69, "by_their_bonds_alone": 66, "in_the_pure_crystal": 280}, "6 THz": {"by_the_defects": 66, "by_their_bonds_alone": 68, "in_the_pure_crystal": 380}}}, "lowest_resonance": {"frequency_THz": 3.8}, "the_guest's_neighbours": [{"to": "1 O", "distance_Å": 1.32, "stretching_constant_eV_per_Å2": 45.7}, {"to": "1 Ga", "distance_Å": 1.88, "stretching_constant_eV_per_Å2": 14.7}, {"to": "1 Ga", "distance_Å": 1.93, "stretching_constant_eV_per_Å2": 11.8}], "principal_stiffnesses_against_moving_that_atom_alone_eV_per_Å2": {"N": [5.1, 30.3, 52.7]}}, "PBEsol": {"mean_conductivity_at_300_K_W_per_m_K": {"pure": 17.2, "1e17 per cm³": 17.2, "1e18 per cm³": 17.2, "1e19 per cm³": 17.0, "1e20 per cm³": 15.4, "1e21 per cm³": 10.0}, "defects_per_cm3_that_lower_it_by": {"a tenth": 9.2e+19, "half": "over 1e21"}, "with_1e20_defects_per_cm3": {"fall_at_300_K_percent": 11, "added_thermal_resistivity_at_300_K_m_K_per_kW": 6.9, "conductivity_at_300_K_with_part_of_the_scattering_W_per_m_K": {"the change of the bonds alone, as if the guest had no mass": 15.4}, "other_conductivities_W_per_m_K": {"along a, at 300 K": {"pure": 12.5, "with_defects": 11.4}, "along b, at 300 K": {"pure": 22.4, "with_defects": 19.5}, "across a and b, at 300 K": {"pure": 16.8, "with_defects": 15.2}, "at 200 K": {"pure": 29.1, "with_defects": 24.2}, "at 400 K": {"pure": 12.3, "with_defects": 11.4}, "at 600 K": {"pure": 7.93, "with_defects": 7.55}, "with boundaries that limit free paths to 20 nm, at 300 K": {"pure": 5.83, "with_defects": 5.26}, "with boundaries that limit free paths to 100 nm, at 300 K": {"pure": 9.48, "with_defects": 8.32}, "with boundaries that limit free paths to 1000 nm, at 300 K": {"pure": 13.8, "with_defects": 12.1}}, "below_which_half_of_the_heat_is_carried_by_relaxation_times_at_300_K": {"frequency_THz": {"pure": 2.2}, "free_path_nm": {"pure": 72}}, "mean_scattering_rates_of_phonons_at_300_K_per_ns": {"1 THz": {"by_the_defects": 0.29, "by_their_bonds_alone": 0.28, "in_the_pure_crystal": 18}, "1.5 THz": {"by_the_defects": 1.6, "by_their_bonds_alone": 1.5, "in_the_pure_crystal": 40}, "2 THz": {"by_the_defects": 6.1, "by_their_bonds_alone": 5.7, "in_the_pure_crystal": 70}, "3 THz": {"by_the_defects": 45, "by_their_bonds_alone": 43, "in_the_pure_crystal": 140}, "4 THz": {"by_the_defects": 61, "by_their_bonds_alone": 58, "in_the_pure_crystal": 230}, "6 THz": {"by_the_defects": 70, "by_their_bonds_alone": 70, "in_the_pure_crystal": 350}}}, "lowest_resonance": {"frequency_THz": 3.8}, "the_guest's_neighbours": [{"to": "1 O", "distance_Å": 1.33, "stretching_constant_eV_per_Å2": 39.4}, {"to": "1 Ga", "distance_Å": 1.88, "stretching_constant_eV_per_Å2": 14.0}, {"to": "1 Ga", "distance_Å": 1.93, "stretching_constant_eV_per_Å2": 11.1}], "principal_stiffnesses_against_moving_that_atom_alone_eV_per_Å2": {"N": [4.4, 28.8, 45.7]}}}, "agreement": "At 300 K, 1e20 of these defects per cm³ lower the mean conductivity by 11% in r²SCAN, 10% in HSE06 and 11% in PBEsol. So the methods agree closely on the added resistivity, whose largest value is 1.06 times the smallest. The lowest resonance is at 3.9 THz in r²SCAN, 3.8 THz in HSE06 and 3.8 THz in PBEsol.", "structure": {"host": {"cell_in_Å": {"r²SCAN": {"a": 12.276, "b": 3.047, "c": 5.822, "β": 103.8}, "HSE06": {"a": 12.285, "b": 3.042, "c": 5.807, "β": 103.736}, "PBEsol": {"a": 12.273, "b": 3.049, "c": 5.811, "β": 103.733}}, "sites_in_r²SCAN": [["Ga", "4i", 0.0907, 0.0, 0.295], ["Ga", "4i", 0.3412, 0.0, 0.1853], ["O", "4i", 0.1647, 0.0, 0.6094], ["O", "4i", 0.1733, 0.0, 0.0629], ["O", "4i", 0.4963, 0.0, 0.7561]], "starting_structure": "a measured one from the Crystallography Open Database"}, "the_guest's_place_in_r²SCAN_as_fractions_of_the_cell": [0.347, 0.343, 0.445], "nearby_atoms_in_r²SCAN_in_Å_from_the_guest_with_x_along_a_and_y_in_the_plane_of_a_and_b": [["N", 0.0, 0.0, 0.0], ["O", -0.59, 1.17, -0.25], ["Ga", 0.54, 0.34, 1.78], ["Ga", 0.33, -1.16, -1.51], ["O", -0.04, -2.67, -0.3], ["Ga", 0.29, 2.15, -1.64], ["O", 1.5, -1.21, 1.93], ["O", 2.24, -1.1, -1.14], ["O", -2.5, -1.03, 0.93], ["O", -1.6, -1.04, -2.16], ["O", 0.45, 0.51, -2.83], ["O", 1.41, 1.96, 1.78], ["O", -0.95, 0.47, 2.85], ["Ga", 0.42, -2.64, 1.47], ["O", 2.15, 1.98, -1.11], ["Ga", -2.94, -1.05, -0.86], ["Ga", 3.18, 0.46, -0.84]]}, "notes": {"on all the methods": ["These values are for this defect alone, spread at random, with no clusters or precipitates. The higher concentrations may be far more than the crystal can dissolve.", "Scattering by the defect's spin, or by its hopping between equivalent distortions, is left out.", "Spin–orbit coupling is left out.", "In r²SCAN, the added resistivity at 1e20 per cm³ changes by 3.2% without the finest mesh of wavevectors, by relaxation times, and by 3.8% if the second neighbours' own force constants come from the strain alone.", "One of the pure crystal's shear moduli can be found from its long waves in two ways, which elasticity requires to agree. As speeds of sound, they differ by 8% in r²SCAN, probably from errors in the supercell's most distant force constants. ", "The pure crystal's own force constants and scattering rates were calculated once beforehand, in 1,291 core-hours, which the runs below leave out."]}, "run_times": ["r²SCAN relaxation in VASP, 4 runs (91 to 161 atoms): 1,170 to 4,993 s each on 32 vCPUs (AMD EPYC).", "r²SCAN force constants in VASP, 17 runs (91 to 161 atoms): 1,525 to 6,376 s each on 32 vCPUs (AMD EPYC, Intel Xeon).", "the change in the force constants, and the supercell's stability, 4 runs: 1 to 2 s each on 4 vCPUs (AMD EPYC).", "the T-matrix, and the Boltzmann equation in phono3py, 3 runs: 108 to 145 s each on 16 vCPUs (AMD EPYC, Intel Xeon).", "the scattering's phase shifts, for any resonances, 3 runs: 61 to 75 s each on 16 vCPUs (AMD EPYC, Intel Xeon).", "HSE06 relaxation in VASP, 2 runs (91 atoms): 2,126 to 9,117 s each on 32 vCPUs (AMD EPYC, Intel Xeon).", "HSE06 single point, with the orbitals' phases, in VASP (91 atoms): 1,344 s on 32 vCPUs (AMD EPYC).", "HSE06 force constants in VASP, 8 runs (91 atoms): 5,558 to 7,745 s each on 32 vCPUs (AMD EPYC, Intel Xeon).", "PBEsol relaxation in VASP (91 atoms): 1,615 s on 16 vCPUs (AMD EPYC).", "PBEsol force constants in VASP, 3 runs (91 atoms): 2,626 to 3,199 s each on 16 vCPUs (AMD EPYC, Intel Xeon)."]}